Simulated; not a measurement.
{"formula": "Mg2GaSbN4", "space_group": "Pmn2_1", "property": "lattice thermal conductivity", "of": {"temperature_K": 600}, "method": {"name": "the phonons' Boltzmann equation with three-phonon, four-phonon and isotope scattering, and wave-like tunnelling between branches, on forces from r²SCAN", "program": "The DFT code, phono3py 4.13 and FourPhonon 1.3, with our own scripts for the force constants", "known_error": "In our test of r²SCAN near 300 K on 44 crystals that are bonded in three dimensions, it lay typically 13% above single crystals' measured values and 50% above polycrystals', and one in ten was off by a factor of 2."}, "notes": ["The crystal is taken as perfectly ordered, and any mixing of its elements on one kind of site, as in a solid solution, would usually lower the conductivity, and greatly if their masses differ widely.", "The conductivity is a mean over directions, for the perfect lattice as it is at 0 K, whether or not that survives to this temperature.", "The force constants were fitted to the forces in 86 randomly displaced supercells, with Born charges found by perturbation theory with r²SCAN.", "The strongest bonds set the cubic forces' share, which says little of a loosely held atom.", "The carriers' medians are weighted by the heat that each mode carries, and that of the free path needn't be the product of the other two. These medians follow whichever modes still carry the heat, so more scattering can raise them.", "Branches are counted from the lowest at each wavevector.", "The phonons' mesh has 441 wavevectors, and a listed mode's share of the heat is that of all its equivalent wavevectors together. The modes nearest Γ also stand for the longer waves that the mesh misses, so their shares, and those of the lowest frequencies, depend on the mesh.", "Tunnelling between branches is in the conductivity, and is left out of the shares of the heat and of the medians.", "The grains' walls are taken to scatter every phonon. The values by axis within one grain have the bulk crystal's tunnelling.", "An element's sites are numbered in the order in which the structure lists them.", "Wavevectors q are in the reciprocal axes of the conventional cell.", "The values leave out spin–orbit coupling.", "The remaining notes are on the crystal's structure and ground state.", "The gap in r²SCAN is typically 20 to 30% too narrow, by our tests."], "values": {"conductivity_W_per_m_K": 27, "conductivity_by_axis_W_per_m_K": {"a": 33, "b": 20, "c": 27}, "isotopically_pure_conductivity_W_per_m_K": 27, "conductivity_in_100_nm_grains_W_per_m_K": 13, "conductivity_by_axis_within_one_100_nm_grain_W_per_m_K": {"a": 17, "b": 7.9, "c": 12}, "frequency_below_which_heat_is_carried_in_100_nm_grains_cm-1": {"50%": 112, "90%": 269}, "percent_of_heat_by_the_lowest_three_branches_in_100_nm_grains": 59, "lattice_thermal_diffusivity_mm2_per_s": 9.2, "isochoric_heat_capacity_MJ_per_m3_K": 2.93, "heat_carriers": {"median_free_path_nm": 130, "median_speed_km_per_s": 3.7, "median_lifetime_ps": 33, "percent_of_heat_capacity_that_carries_half_the_heat": 0.91}, "frequency_below_which_heat_is_carried_cm-1": {"50%": 77, "90%": 212}, "percent_of_heat_by_frequency_cm-1": {"0 to 50": 22, "50 to 100": 43, "100 to 150": 20, "150 to 200": 4, "200 to 250": 5, "250 to 300": 4, "over 300": 3}, "percent_of_heat_by_branch": {"1": 30, "2": 28, "3": 21, "4": 4, "5": 2, "6": 2, "7 to 48": 14}, "modes_that_carry_the_most_heat": [{"branch": 2, "at": "q = (0, 0, 1/9)", "equivalent_wavevectors": 2, "frequency_cm-1": 27, "speed_km_per_s": 3.8, "lifetime_ps": 260, "percent_of_heat": 2.2}, {"branch": 3, "at": "q = (1/7, 0, 0)", "equivalent_wavevectors": 2, "frequency_cm-1": 55, "speed_km_per_s": 7.4, "lifetime_ps": 65, "percent_of_heat": 2.2}, {"branch": 2, "at": "q = (1/7, 1/7, 1/9)", "equivalent_wavevectors": 8, "frequency_cm-1": 54, "speed_km_per_s": 4.1, "lifetime_ps": 62, "percent_of_heat": 2.1}, {"branch": 3, "at": "q = (0, 1/7, 1/9)", "equivalent_wavevectors": 4, "frequency_cm-1": 75, "speed_km_per_s": 6.6, "lifetime_ps": 43, "percent_of_heat": 2.1}, {"branch": 1, "at": "q = (1/7, 0, 0)", "equivalent_wavevectors": 2, "frequency_cm-1": 26, "speed_km_per_s": 3.7, "lifetime_ps": 250, "percent_of_heat": 2.1}, {"branch": 3, "at": "q = (1/7, 0, 1/9)", "equivalent_wavevectors": 4, "frequency_cm-1": 69, "speed_km_per_s": 6.7, "lifetime_ps": 42, "percent_of_heat": 2.0}, {"branch": 1, "at": "q = (1/7, 0, 1/9)", "equivalent_wavevectors": 4, "frequency_cm-1": 38, "speed_km_per_s": 3.8, "lifetime_ps": 130, "percent_of_heat": 2.0}, {"branch": 1, "at": "q = (0, 1/7, 0)", "equivalent_wavevectors": 2, "frequency_cm-1": 29, "speed_km_per_s": 3.4, "lifetime_ps": 240, "percent_of_heat": 2.0}], "heat_capacity_weighted_anharmonic_linewidth_percent_of_frequency": 1.0, "cubic_forces_at_classical_thermal_displacements_percent_of_harmonic": 21, "four_phonon_percent_of_heat_carrying_phonons_scattering": 6, "tunnelling_percent_of_conductivity": 1}, "structure": {"cell": {"a": 6.55, "b": 5.872, "c": 5.34}, "sites": [["Mg", "4b", 0.2497, 0.1658, 0], ["Ga", "2a", 0, 0.3377, 0.4949], ["Sb", "2a", 0, 0.6579, 0.9945], ["N", "2a", 0, 0.3436, 0.1298], ["N", "2a", 0, 0.6499, 0.6212], ["N", "4b", 0.2482, 0.1757, 0.6063]], "relaxed_in": "r²SCAN", "starting_structure": "a calculated one from the Alexandria database"}, "ground_state": {"method": "r²SCAN", "program": "dft", "energy_above_hull_meV_per_atom": 0, "magnetic_order": "none"}, "notes_on_the_results": {"notes": ["The conductivity would be 7% higher without four-phonon scattering, and 1% lower in the relaxation-time approximation.", "Our own correction for the longest sound waves, which phono3py's mesh samples poorly, gives 14% of the conductivity.", "By the fitted force constants, the lowest optical mode at Γ is 110 cm⁻¹, moving the atoms mostly along a, with 56% of its kinetic energy on Sb, 33% on Ga and 11% on N (10% on N3); and the lowest mode of the waves that double the cell, at q = (0, 1/2, 0), is 74 cm⁻¹, moving the atoms mostly along a, with 48% of its kinetic energy on Sb, 27% on Ga and 16% on N.", "A separate calculation of its harmonic spectrum, by frozen waves, found no imaginary mode at its own wavevectors."]}, "run_times": {"this_property": ["Drawing of randomly displaced supercells: 2 s on 4 vCPUs (AMD EPYC).", "r²SCAN single point, 80 runs: from 9 s (48 atoms, 12 k-points) to 39 s (80 atoms, 18 k-points) on 16 vCPUs (AMD EPYC), summing to 20 min.", "r²SCAN single point, 10 runs (48 atoms): from 16 s (2×2×2 k-mesh) to 22 s (9 k-points) on 4 vCPUs (AMD EPYC), summing to 3.2 min.", "r²SCAN DFPT permittivity and Born charges with their ground state (16 atoms, 72 k-points, 336-point k-mesh for the density and further k-points of its own for the field's response): 70 s on 16 vCPUs (AMD EPYC).", "phono3py and FourPhonon, phonon Boltzmann transport with three-phonon scattering and randomly sampled four-phonon processes, after a fit of force constants to given forces (16 atoms, 441 three-phonon q-points): 3.7 min on 16 vCPUs (Intel Xeon).", "Together these used 7.0 vCPU-hours."]}}